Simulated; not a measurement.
{"subject": "Zn₂SnO₄ with Ce on 25% of the Sn sites (3.1×10²¹ cm⁻³)", "series": ["Dopants on 25% of the Sn sites of Zn₂SnO₄ (3.1×10²¹ cm⁻³)", "Ce on Sn in Zn₂SnO₄"], "host": {"name": "Zn₂SnO₄", "space_group": "P4_122", "conventional_vectors_ang": {"a": [6.133, 0.0, 0.0], "b": [0.0, 6.133, 0.0], "c": [0.0, 0.0, 8.615]}, "about": "Its lattice was relaxed beforehand in our DFT code, with r²SCAN. It's an inverse spinel with its octahedral Zn and Sn ordered.", "conduction_edge_at": "Γ", "valence_edge_at": "0.56 of the way from Γ to Z"}, "cell": {"about": "One neutral dopant in a periodic cell with the undoped lattice, so the dopants form an ordered array, all of them substitutional, with no pairs, clusters or compensating defects. It doesn't show whether so much can be dissolved, or how much of it would be active in a real sample. In particular, one neutral dopant can't form a negative DX centre by taking another's electron.", "formula": "Zn8Sn3O16Ce", "nearest_dopants_apart_ang": 6.1, "vectors_ang": [[6.133, 0.0, 0.0], [0.0, 6.133, 0.0], [0.0, 0.0, 8.615]]}, "structure": {"method": "r²SCAN in VASP 6.6.1 (our patched build), on a k-mesh of 4×4×4, shifted off Γ, with our own optimiser. PBEsol first relaxed 6 starts with no symmetry in a cell of 56 atoms: the dopant on its site, with its neighbours moved out or in, with a bond broken in either of two ways, and shaken. r²SCAN then relaxed the lowest few there, each with the symmetry that it nearly had, and the best once more with no symmetry and a bond stretched. The lowest, and up to three others that might be lower at this concentration, were then relaxed in this cell. A form with less symmetry is taken only if it's lower by about 0.03 eV. In r²SCAN, a dopant whose valence differs from the replaced atom's began with a moment, and unless one is given lost it, or was lower without it. A hybrid's own relaxation, which wasn't run, might trap a carrier that this leaves free.", "site": "Sn site, beside 6 O", "point_group": "2", "keeps_the_site's_symmetry": true, "dopant's_move_ang": 0.17, "bonds_ang": ["O 2.134", "O 2.134", "O 2.253", "O 2.253", "O 2.306", "O 2.306"], "the_replaced_atom's_bonds_ang": ["O 2.035", "O 2.035", "O 2.080", "O 2.080", "O 2.112", "O 2.112"], "atoms_near_the_dopant_ang": ["Ce 0.000 0.000 0.000", "O 1.648 -1.351 0.100", "O -1.648 -1.351 -0.100", "O 0.191 0.310 2.224", "O -0.191 0.310 -2.223", "O -1.572 1.683 -0.113", "O 1.572 1.683 0.113"]}, "lattice_strain": {"method": "r²SCAN in VASP 6.6.1 (our patched build): the doped cell's stress, less the undoped cell's and corrected for the plane waves' cutoff and the forces left on its atoms, over the host's stiffness. This is the strain that would free the cell, to first order, averaged over the dopant's orientations. It includes the free carriers' own effect. The bands below are at the undoped lattice, and the gap's further change is the undoped host's under this strain, in r²SCAN.", "known_error": "Against measured lattices, for 17 dopants in Si, Ge, diamond, GaAs, GaSb and two oxides, the median error in the strain over the dopants' density was 0.25 Å³, or 9%, with every sign right, which passed our check. In those oxides, Nb's in SrTiO₃ was 1% too large, and Sn's in In₂O₃ 37% too small. It has no layered host.", "mean_linear_strain_percent": 0.83, "by_axis_percent": {"across c": 0.829, "along c": 0.832}, "linear_strain_over_the_dopants'_density_ang3": 2.69, "gap's_further_change_eV": -0.103}, "bands": {"method": "Each method is a self-consistent run in VASP 6.6.1 (our patched build) on the structure above, with a Gaussian smearing of 0.08 eV and no spin–orbit coupling. Our own script unfolds its orbitals by projecting them on the host's Bloch states. A doped cell's band edge is where most of the weight of the host's edge state has gone, so the dopant's own states may lie in the gap beyond it. Where the dopant splits degenerate states, an edge or valley is the mean of those that fold onto one k-point of the cell. Changes are from the same cell with no dopant, and an edge's own shift is against the mean potential at the cores of the host's atoms beyond the dopant's neighbours. A share on an atom is that of the weight within all the atoms' spheres. Carriers count as free where over half of their orbital (or 35%, if that gives a whole number of them) lies on the host's few states nearest the edge, or nearly all on its nearest dozen, and the edge itself holds some. Two filled orbitals that share one such state evenly count as one. The plane waves reach 430 eV, with the PAW files Ce_GW, O_GW, Sn_d and Zn_GW. Levels are from the doped cell's valence edge, and their ranges are over the k-points that were run. The dopant's own are the states with over a quarter of their weight on it, within the energies that were looked at.", "known_error": "It missed our check on the differences between one host's dopants. In our tests on F in ZnO and Al in Si, a cutoff of 620 eV with finer grids moved the meta-GGAs' change of gap, Fermi level and mass by at most 1%. For Al in 54 atoms of Si, a finer k-mesh moved HSE06's by 3%, 1% and under 1%. The array's shape matters. For 147 dopants in two shapes of cell, scaled to one concentration, r²SCAN's change of gap differed by a median of 0.012 eV (28% of it), and for one in ten by over 0.04 eV, or more than its own size.", "HSE06, a screened hybrid": {"k_mesh": "3×3×3, through Γ", "spin": "It was run without spin.", "outcome": "It gives no free carriers.", "undoped_gap_eV": 3.228, "gap_change_eV": 0.32, "conduction_edge": {"shift_eV": 0.326, "weight_kept_percent": 80, "on_the_dopant_percent": 3.4}, "valence_edge": {"shift_eV": 0.006, "weight_kept_percent": 93, "on_the_dopant_percent": 0.8, "split_between": [{"shift_eV": -0.042, "weight_percent": 44}, {"shift_eV": 0.017, "weight_percent": 11}, {"shift_eV": 0.058, "weight_percent": 38}]}, "gap_between_the_cell's_filled_and_empty_bands_at_the_k_points_run_eV": 3.494, "conduction_band_at_the_level_that_one_electron_for_each_dopant_would_reach": {"slope_over_the_undoped_band's": 1.04, "with_only_the_seven_nearest_put_down_to_the_array": 1.04, "with_the_array's_own_slowing": 0.92, "weight_kept_percent": 78, "on_the_dopant_percent": 4.4, "mostly_in_its_shell": "f", "on_the_replaced_atom_when_undoped_percent": 6.1}, "dopant's_own_levels": [{"shell": "f", "lies": "in the conduction band", "mean_eV": 4.37, "range_eV": [4.09, 4.66], "filled_percent": 0, "on_the_dopant_percent": 95}], "energies_looked_at_eV": [-1.0, 7.0], "notes": ["The cell's own gap is narrower than that between these edges, since other states lie between them."]}, "r²SCAN, a meta-GGA": {"k_mesh": "6×6×6, shifted off Γ", "spin": "It was run without spin.", "outcome": "It gives no free carriers.", "undoped_gap_eV": 2.006, "gap_change_eV": 0.337, "conduction_edge": {"shift_eV": 0.339, "weight_kept_percent": 74, "on_the_dopant_percent": 7.5}, "valence_edge": {"shift_eV": 0.002, "weight_kept_percent": 93, "on_the_dopant_percent": 0.9, "split_between": [{"shift_eV": -0.059, "weight_percent": 42}, {"shift_eV": -0.001, "weight_percent": 16}, {"shift_eV": 0.077, "weight_percent": 35}]}, "gap_between_the_cell's_filled_and_empty_bands_at_the_k_points_run_eV": 2.216, "conduction_band_at_the_level_that_one_electron_for_each_dopant_would_reach": {"slope_over_the_undoped_band's": 1.06, "with_only_the_seven_nearest_put_down_to_the_array": 1.06, "with_the_array's_own_slowing": 0.94, "weight_kept_percent": 81, "on_the_dopant_percent": 2.5, "mostly_in_its_shell": "f", "on_the_replaced_atom_when_undoped_percent": 5.5}, "dopant's_own_levels": [{"shell": "f", "lies": "in the conduction band", "mean_eV": 2.73, "range_eV": [2.29, 3.36], "filled_percent": 0, "on_the_dopant_percent": 94}], "energies_looked_at_eV": [-1.0, 5.8], "notes": ["The cell's own gap is narrower than that between these edges, since other states lie between them."]}, "TASK, a meta-GGA made for band gaps": {"k_mesh": "6×6×6, shifted off Γ", "spin": "It was run without spin.", "outcome": "It gives no free carriers.", "undoped_gap_eV": 2.893, "gap_change_eV": 0.304, "conduction_edge": {"shift_eV": 0.304, "weight_kept_percent": 52, "on_the_dopant_percent": 36.0, "split_between": [{"shift_eV": 0.304, "weight_percent": 52}, {"shift_eV": 0.534, "weight_percent": 29}]}, "valence_edge": {"shift_eV": 0.0, "weight_kept_percent": 93, "on_the_dopant_percent": 1.0, "split_between": [{"shift_eV": -0.07, "weight_percent": 38}, {"shift_eV": -0.01, "weight_percent": 22}, {"shift_eV": 0.085, "weight_percent": 34}]}, "gap_between_the_cell's_filled_and_empty_bands_at_the_k_points_run_eV": 2.406, "conduction_band_at_the_level_that_one_electron_for_each_dopant_would_reach": {"slope_over_the_undoped_band's": 1.09, "with_only_the_seven_nearest_put_down_to_the_array": 1.09, "with_the_array's_own_slowing": 0.95, "weight_kept_percent": 83, "on_the_dopant_percent": 1.4, "mostly_in_its_shell": "f", "on_the_replaced_atom_when_undoped_percent": 6.4}, "impurity_bands_in_the_gap": [{"mean_eV": 2.5, "range_eV": [2.49, 2.51], "filled_percent": 0, "on_the_dopant_percent": 99, "on_its_neighbours_percent": 0, "can_hold_electrons": 2}, {"mean_eV": 2.8, "range_eV": [2.76, 2.82], "filled_percent": 0, "on_the_dopant_percent": 97, "on_its_neighbours_percent": 2, "can_hold_electrons": 6}, {"mean_eV": 3.1, "range_eV": [3.06, 3.12], "filled_percent": 0, "on_the_dopant_percent": 93, "on_its_neighbours_percent": 5, "can_hold_electrons": 2}], "dopant's_own_levels": [{"shell": "f", "lies": "in the gap", "mean_eV": 2.93, "range_eV": [2.49, 3.56], "filled_percent": 0, "on_the_dopant_percent": 95}], "energies_looked_at_eV": [-1.1, 6.7], "notes": ["The cell's own gap is narrower than that between these edges, since other states lie between them."]}, "LAK, a meta-GGA made for gaps and bonding": {"k_mesh": "6×6×6, shifted off Γ", "spin": "It was run without spin.", "outcome": "It gives no free carriers.", "undoped_gap_eV": 2.266, "gap_change_eV": 0.33, "conduction_edge": {"shift_eV": 0.33, "weight_kept_percent": 68, "on_the_dopant_percent": 15.0}, "valence_edge": {"shift_eV": 0.0, "weight_kept_percent": 94, "on_the_dopant_percent": 0.9, "split_between": [{"shift_eV": -0.065, "weight_percent": 40}, {"shift_eV": -0.004, "weight_percent": 18}, {"shift_eV": 0.078, "weight_percent": 35}]}, "gap_between_the_cell's_filled_and_empty_bands_at_the_k_points_run_eV": 2.271, "conduction_band_at_the_level_that_one_electron_for_each_dopant_would_reach": {"slope_over_the_undoped_band's": 1.06, "with_only_the_seven_nearest_put_down_to_the_array": 1.06, "with_the_array's_own_slowing": 0.94, "weight_kept_percent": 82, "on_the_dopant_percent": 2.3, "mostly_in_its_shell": "f", "on_the_replaced_atom_when_undoped_percent": 5.7}, "impurity_bands_in_the_gap": [{"mean_eV": 2.36, "range_eV": [2.35, 2.37], "filled_percent": 0, "on_the_dopant_percent": 99, "on_its_neighbours_percent": 0, "can_hold_electrons": 2}], "dopant's_own_levels": [{"shell": "f", "lies": "in the gap", "mean_eV": 2.36, "range_eV": [2.35, 2.37], "filled_percent": 0, "on_the_dopant_percent": 99}, {"shell": "f", "lies": "in the conduction band", "mean_eV": 2.95, "range_eV": [2.7, 3.56], "filled_percent": 0, "on_the_dopant_percent": 93}], "energies_looked_at_eV": [-1.1, 6.1], "notes": ["The cell's own gap is narrower than that between these edges, since other states lie between them."]}, "agreement": "The methods agree on the number of free carriers. At the undoped lattice the gap widens in HSE06, r²SCAN, TASK and LAK."}, "run_times": ["PBEsol relaxation of a doped cell in VASP, 6 runs (56 atoms): 410 to 1,447 s each on 8 vCPUs (AMD EPYC, Intel Xeon).", "r²SCAN relaxation of a doped cell in VASP, 2 runs (56 atoms): 1,132 to 7,625 s each on 32 vCPUs (AMD EPYC, Intel Xeon).", "r²SCAN relaxation of a doped cell in VASP (28 atoms): 1,468 s on 16 vCPUs (AMD EPYC).", "r²SCAN stress of the doped cell in VASP (28 atoms): 2,487 s on 16 vCPUs (AMD EPYC).", "r²SCAN stress of the undoped cell in VASP (28 atoms): 260 s on 16 vCPUs (Intel Xeon).", "r²SCAN bands of the doped cell in VASP (28 atoms): 1,091 s on 16 vCPUs (AMD EPYC).", "r²SCAN bands of the undoped cell in VASP (28 atoms): 406 s on 16 vCPUs (AMD EPYC).", "TASK bands of the doped cell in VASP (28 atoms): 1,108 s on 16 vCPUs (Intel Xeon).", "TASK bands of the undoped cell in VASP (28 atoms): 573 s on 16 vCPUs (Intel Xeon).", "LAK bands of the doped cell in VASP (28 atoms): 877 s on 16 vCPUs (AMD EPYC).", "LAK bands of the undoped cell in VASP (28 atoms): 308 s on 16 vCPUs (Intel Xeon).", "HSE06 bands of the doped cell in VASP (28 atoms): 2,876 s on 32 vCPUs (Intel Xeon).", "HSE06 bands of the undoped cell in VASP (28 atoms): 2,607 s on 32 vCPUs (AMD EPYC)."]}